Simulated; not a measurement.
{"formula": "VBr4", "space_group": "P-42m", "property": "band gap", "method": {"name": "HSE06, without phonons or spin–orbit coupling", "program": "dft", "known_error": "In our tests on 44 magnetic insulators of 3d metals, HSE06 missed the measured gap, mostly an edge of absorption, by 0.7 eV on average, and was usually too wide."}, "notes": ["Whether the gap is direct is judged in the zone of the magnetic cell, which is twice as large as the crystal's primitive cell and folds its bands.", "HSE06 can hold up moments and open a false gap in a compound that is really a metal, as many with one d electron or a mixed valence are.", "The remaining notes are on the crystal's structure and ground state.", "r²SCAN+U+rVV10 can choose the wrong magnetic order, or give one to a crystal that really has none.", "A U can give moments to a compound with one d electron that really has none, as it does the metal SrVO₃, and VO₂, whose ions really pair.", "With a U, an order of the d orbitals can distort a crystal far more than it really does."], "caution": "The crystal's structure or ground state is in some doubt; see the notes after the results.", "values": {"band_gap_eV": 1.82, "gap_type": "direct", "least_direct_gap_eV": 1.82, "sizes_of_the_largest_moments_within_atomic_spheres_μB": {"V": 0.97}}, "structure": {"cell": {"a": 5.487, "c": 5.563}, "sites": [["V", "1a", 0, 0, 0], ["Br", "4n", 0.2377, 0.2377, 0.2438]], "relaxed_in": "r²SCAN+U+rVV10 (U = 1 eV on V)", "starting_structure": "a calculated one, made by putting other elements into a structure from the Materials Project or the Crystallography Open Database and relaxing it with the learned potential PET-OMat"}, "ground_state": {"method": "r²SCAN+U+rVV10", "program": "dft", "energy_above_hull_meV_per_atom": 78, "band_gap_eV": 0.61, "magnetic_order": "antiferromagnetic"}, "notes_on_the_results": {"notes": ["The remaining notes are on the crystal's structure and ground state.", "The crystal's structure is within 0.1 Å of space group P-43m.", "The crystal's relaxation began in space group P-43m with 5 atoms in the primitive cell, and didn't keep that symmetry.", "Another structure of this formula, one built by analogy with a form of NbBr₄, in space group P2/m, lies 20 meV per atom below the crystal."]}, "run_times": {"this_property": ["HSE06 single point with band energies (10 atoms, 3×3×3 k-mesh, bands at 4 k-points, spin-polarised): 38 s on 16 vCPUs (Intel Xeon)."]}}